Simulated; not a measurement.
{"formula": "Sr2NiTeO6", "space_group": "C2/m", "property": "electronic permittivity and Born charges", "method": {"name": "HSE06 perturbation theory, with the ions held, on the structure from r²SCAN+U (U = 2.4 eV on Ni), in its magnetic order and averaged over that order's domains", "program": "dft", "known_error": "In our tests of HSE06 on 15 magnetic insulators, beside four in which it gave no value or didn't finish, the electronic permittivity was typically 6% from the measured one, and no crystal's mean error was much over 10%, except in two compounds of Eu, whose values were 20 and 51% too high."}, "notes": ["The indices and the reflectance, at normal incidence, hold well below the gap and above the vibrations, and the polarisability is by Clausius and Mossotti's relation. A single permittivity is a mean over directions, and the single index and the reflectance follow from the mean electronic permittivity. The principal indices are listed lowest first, and the birefringence is their spread.", "Tensors have x along a and y in the plane of a and b, and a Born tensor is that of the atom at its site's listed position, with a row for each direction of the field. An element's sites are numbered in the structure's order.", "The structure's stability wasn't tested in HSE06.", "The values leave out spin–orbit coupling.", "The remaining notes are on the crystal's structure and ground state.", "In our tests on oxides of divalent Mn or Ni, the gap in r²SCAN with a U was mostly too narrow, by up to 1.8 eV.", "r²SCAN+U can choose the wrong magnetic order, or give one to a crystal that really has none."], "structure": {"cell": {"a": 9.681, "b": 5.584, "c": 5.649, "beta": 125.54}, "sites": [["Sr", "4i", 0.2503, 0, 0.7475], ["Ni", "2a", 0, 0, 0], ["Te", "2d", 0, 0.5, 0.5], ["O", "4i", 0.2595, 0, 0.2026], ["O", "8j", 0.0302, 0.2581, 0.2915]], "relaxed_in": "r²SCAN+U (U = 2.4 eV on Ni)", "starting_structure": "a calculated one from the Materials Project"}, "values": {"electronic_permittivity": 3.79, "refractive_index": 1.95, "principal_refractive_indices": [1.941, 1.943, 1.955], "birefringence": 0.013, "reflectance_below_the_gap": 0.103, "electronic_polarisability_Å3_per_formula_unit": 14.3, "electronic_permittivity_tensor": [[3.79, 0, -0.03], [0, 3.78, 0], [-0.03, 0, 3.8]], "born_charges_e": [{"site": "Sr", "mean": 2.55, "tensor": [[2.54, 0, -0.01], [0, 2.54, 0], [-0.1, 0, 2.57]]}, {"site": "Ni", "mean": 2.49, "tensor": [[2.48, 0, -0.15], [0, 2.45, 0], [0.12, 0, 2.53]]}, {"site": "Te", "mean": 5.08, "tensor": [[5.12, 0, 0.21], [0, 5.07, 0], [-0.23, 0, 5.05]]}, {"site": "O1", "mean": -2.11, "tensor": [[-2.4, 0, -0.61], [0, -1.66, 0], [-0.54, 0, -2.27]]}, {"site": "O2", "mean": -2.11, "tensor": [[-1.97, 0.39, 0.3], [0.43, -2.32, -0.46], [0.35, -0.46, -2.05]]}]}, "ground_state": {"method": "r²SCAN+U", "program": "dft", "energy_above_hull_meV_per_atom": 0, "magnetic_order": "antiferromagnetic"}, "run_times": {"this_property": ["HSE06 single point (20 atoms, 24 k-points, spin-polarised): 35 s on 16 vCPUs (AMD EPYC).", "HSE06 DFPT permittivity and Born charges with their ground state (20 atoms, 24 k-points, spin-polarised): 14 min on 32 vCPUs (AMD EPYC).", "Together these used 7.5 vCPU-hours."]}}